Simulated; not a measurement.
{"step": "AlH(CH3)2* + RhCl(CO)2* → AlH(CH3)2Cl* + Rh(CO)2*", "face": "RhAl(110)", "about": "Part of a network of reactions for the thermal atomic layer deposition of RhAl on itself. The slab was cut from the crystal at rev-vdW-DF2's lattice (a = 2.990 Å), and is 6.4 Å thick, with its lowest 50% of atoms held and Al and Rh outermost. In rev-vdW-DF2 it had the lowest surface energy of 8 endings of 5 low-index faces that aren't polar, each in its smallest cell, at chemical potentials midway between those of the film's equilibria with its two neighbouring solids. In rev-vdW-DF2's tests of this slab with Cl, CO and an adatom, a finer k-mesh than the energies' moved an energy of adsorption by up to 0.04 eV (2.3%), a wider cell (where the site was the same) by 0.009 eV (0.5%), and more held layers by 0.06 eV (3.7%), where the percentages are of those energies' mean size.", "method": "Plane-wave PAW DFT in our DFT code. rev-vdW-DF2 made the structures and vibrations, from starts that learned potentials proposed, and r²SCAN+rVV10, optB88-vdW and RPBE are single points on those structures. optB88-vdW is close kin to rev-vdW-DF2, so their agreement shows little, and RPBE has no dispersion, so it binds large fragments too weakly. A star marks what is adsorbed. Each fragment is alone in its cell on a clean face, where a film that grows is crowded and rough. Energies are electronic, with no zero-point energy unless they say so. The slab is Al32Rh32, with its lowest 32 atoms held, in a cell of 1.01 nm² by 25 Å, with a dipole correction. Its k-mesh is 2×2 shifted for structures and 3×3 for energies, which are extrapolated from a Gaussian smearing of 0.2 eV. Each energy had a search for lower electronic states. rev-vdW-DF2's also tested for a magnet, and the other methods have spin only where it found one. Wavenumbers are with the slab held still, so by the reduced mass the stretch of a bond to one of its atoms is too low, by up to about half where that atom is much the lighter. Reactants and products are each at their lowest found, and apart, from runs that aren't among those timed here. For a metal complex that any cycle doses, a whole silane, H2, O2, O3 and N2O, that is only among the forms in which it lands from the gas. Atoms count as bonded within 1.22 times the sum of their covalent radii plus 0.1 Å, and hollows of different stacking aren't told apart.", "search": "The learned potential PET-MAD began 36 scans and 80 guesses with the bonds half made, and refined the lowest, which it also tried at 24 other places. Another learned potential climbed from 32 copies of the lowest tops. A second search began from a low pose of AlH(CH3)2* that DFT had relaxed. DFT tried 4 of the lowest paths, and a lower one may exist. Moves between sites and conformers are taken to be faster than the step. One calculator jumped between all these structures, which is the likely cause of any warning on its trajectory's energy.", "known_errors": ["Against 15 barriers of small molecules on Ru, Rh, Ir and NiAl, derived from measurements (three are those of functionals that match molecular beams, one of them RPBE), the mean absolute error was 0.41 eV (46% of the mean size) in rev-vdW-DF2, 0.50 (55%) in r²SCAN+rVV10, 0.35 (39%) in optB88-vdW and 0.16 (18%) in RPBE. On average rev-vdW-DF2 put the 7 from the gas 0.56 eV (77%) too low, the 5 splittings on the surface 0.29 eV (31%) too low and the 3 recombinations 0.28 eV (22%) too high. In rev-vdW-DF2, 29 differences between them of over 0.2 eV (0.87 on average) were 58% off, and 86% had the right sign. So rev-vdW-DF2 missed our pass mark (0.2 eV and 25%, with differences under 50% off and 85% right in sign). RPBE met it. Trends between faces are barely tested. No measured case had a halogen, a precursor or a large ligand, or was on Mo or a silicide.", "In all 26 whole reactions that were checked against tabulated enthalpies (of metal halides, carbonyls and RuO₄), all four methods put the way from the gaseous precursor to the film too far uphill, by a mean 1.6 to 1.9 eV a molecule (47% to 57% of the mean size). Their spread doesn't show this error, and how it's shared among the steps is unknown.", "A random 162 steps were searched again on PET-MAD alone, about three times as hard and from another seed. In rev-vdW-DF2 its top was over 0.1 eV lower (about 14% of a typical barrier) in 24, and that much higher in 11. Only 10 of the lower ones were converged saddles that lead to the products, and those were at most 0.5 eV lower.", "As a test of the program alone, VASP made r²SCAN+rVV10 single points on the same structures for 1099 steps of smaller fragments without spin. Its barriers differed from our DFT code's by a mean 0.004 eV (0.6% of their mean size), and by at most 0.03."], "outcome": "The top is a saddle that was converged on DFT's forces, with a negative curvature along its mode. DFT relaxations from its two sides gave the structures before and after it. Those could stop at 0.05 eV/Å, so either may be a shelf and no true minimum.", "top_above_the_reactants_eV": {"r²SCAN+rVV10": 0.44, "optB88-vdW": 0.3, "RPBE": 0.37}, "reaction_energy_eV": {"rev-vdW-DF2": -0.78, "r²SCAN+rVV10": -0.85, "optB88-vdW": -0.74, "RPBE": -0.72, "range": "0.13 eV, 17% of their mean size (0.11 eV without RPBE)", "signs": "agree"}, "rates": {"about": "By transition-state theory, at kT/h over the highest in free energy of the top and the two sides, with no tunnelling, diffusion or count of equivalent paths. Where two fragments meet, a constant is per site, and is to be multiplied by both coverages. The adsorbate's atoms vibrate harmonically on a rigid slab, with imaginary modes and those under 50 cm⁻¹ raised to that, which understates the entropy of what is loosely bound.", "°C": [200, 300, 400], "forward": {"rev-vdW-DF2_zero_point_change_to_the_top_eV": 0.0, "rev-vdW-DF2_prefactor_over_the_top_at_300_°C_per_s": "1.5e+13", "log10_rate_constant_per_s": {"rev-vdW-DF2": [9.0, 9.7, 10.3], "r²SCAN+rVV10": [8.5, 9.3, 9.9], "optB88-vdW": [10.0, 10.6, 11.0], "RPBE": [9.2, 9.9, 10.4], "range": [1.5, 1.3, 1.1], "range_without_RPBE": [1.5, 1.3, 1.1]}}, "backward": {"rev-vdW-DF2_zero_point_change_to_the_top_eV": -0.02, "rev-vdW-DF2_prefactor_over_the_top_at_300_°C_per_s": "6.1e+13", "log10_rate_constant_per_s": {"rev-vdW-DF2": [1.4, 3.6, 5.2], "r²SCAN+rVV10": [0.2, 2.6, 4.3], "optB88-vdW": [2.9, 4.8, 6.2], "RPBE": [2.3, 4.4, 5.8], "range": [2.7, 2.2, 1.9], "range_without_RPBE": [2.7, 2.2, 1.9]}}}, "in_rev-vdW-DF2": {"apart": {"AlH(CH3)2*": "Al to 2 Al and 2 Rh; H to 1 Rh", "RhCl(CO)2*": "Rh to 1 Al and 2 Rh; C to 1 Rh (×2); Cl to 1 Al and 1 Rh", "AlH(CH3)2Cl*": "Al to 2 Al and 2 Rh; C to 1 Rh; Cl to 1 Al; H to 1 Rh", "Rh(CO)2*": "Rh to 2 Al and 2 Rh; C to 1 Rh (×2)"}, "along_the_path": {"before": {"eV_against_the_top_on_the_structures_mesh": 0.0, "parting_Rh11–Cl16_Å": 2.52, "forming_Al1–Cl16_Å": 3.21, "bonded": "Al to 2 Al and 1 Rh; H to 1 Rh; Rh to 2 Al and 2 Rh; C to 1 Rh; Cl to 1 Rh"}, "top": {"eV_against_the_top_on_the_structures_mesh": 0.0, "parting_Rh11–Cl16_Å": 2.6, "forming_Al1–Cl16_Å": 3.04, "bonded": "Al to 2 Al and 1 Rh; H to 1 Rh; Rh to 2 Al and 2 Rh; C to 1 Rh; Cl to 1 Rh"}, "after": {"eV_against_the_top_on_the_structures_mesh": -0.55, "parting_Rh11–Cl16_Å": 4.63, "forming_Al1–Cl16_Å": 2.37, "bonded": "Al to 1 Al and 1 Rh; H to 1 Rh; Rh to 2 Al and 2 Rh; C to 1 Rh; Cl to 1 Al"}}, "at_the_top": {"bonds_to_the_slab_Å": {"Al1–Rh(s)": [2.57], "Al1–Al(s)": [3.11, 3.12], "H10–Rh(s)": [1.64], "Rh11–Al(s)": [2.41, 2.61], "Rh11–Rh(s)": [2.8, 3.02], "C14–Rh(s)": [2.05], "Cl16–Rh(s)": [2.5]}, "own_bonds_Å": {"Al1–C2": 1.97, "Al1–C6": 1.96, "Rh11–C12": 1.92, "C12–O13": 1.15, "Rh11–C14": 1.99, "C14–O15": 1.18, "Rh11–Cl16": 2.6}, "bader_charge_e": -0.88, "bader_charges_e": {"Al1": 2.13, "C2": -0.73, "C6": -0.72, "Rh11": -0.31, "C12": 0.98, "O13": -1.11, "C14": 0.82, "O15": -1.1, "Cl16": -0.53}, "work_function_eV": {"clean": 5.05, "with_it": 5.22}, "d_band_centre_of_the_bonded_atoms_when_clean_eV": -1.61, "largest_move_of_a_slab_atom_Å": 0.2, "wavenumbers_cm-1": "36i 35 45 52 54 67 73 86 95 101 108 123 129 149 153 154 197 216 220 340 342 347 377 399 422 481 545 557 594 617 661 668 695 1168 1175 1379 1382 1388 1392 1757 1806 2005 2909 2915 2978 2981 2993 3006", "structure_Å": "Al1 0.00 0.00 2.38; C2 -1.37 -1.16 3.20; H3 -2.38 -1.03 2.77; H4 -1.11 -2.22 3.09; H5 -1.45 -0.93 4.28; C6 1.14 1.19 3.45; H7 1.54 2.04 2.88; H8 0.60 1.59 4.32; H9 2.00 0.61 3.82; H10 1.38 -1.16 1.38; Rh11 -4.54 2.97 1.88; C12 -5.18 1.72 3.19; O13 -5.58 0.93 3.92; C14 -6.10 4.20 2.00; O15 -6.72 4.65 2.90; Cl16 -2.09 2.20 2.30; Al(s) -1.82 -0.64 -0.07; Al(s) -0.01 1.87 -0.10; Rh(s) 0.75 -0.57 -0.01; Al(s) -3.45 4.32 -0.07; Al(s) -5.23 1.72 -0.06; Rh(s) -2.59 1.84 -0.13; Rh(s) -6.08 4.29 -0.05"}}, "notes_on_the_results": {"doubts": ["AlH(CH3)2* is 0.44 eV higher in rev-vdW-DF2 in the lowest pose found with no bond past the usual limit.", "AlH(CH3)2Cl* is 1.09 eV higher in rev-vdW-DF2 in the lowest pose found with no bond past the usual limit."]}, "run_times": ["a search for a fragment's poses with the learned potential PET-MAD (74 atoms): 1,242 s on 16 vCPUs (Intel Xeon).", "a search for a step's saddles with the learned potential PET-MAD, 2 runs (80 atoms): 2,589 to 3,215 s each on 16 vCPUs (AMD EPYC, Intel Xeon).", "rev-vdW-DF2 search for a saddle and its ends in our DFT code, with the learned potential PET-MAD choosing the steps, 4 runs (80 atoms): 183 to 1,833 s each on 16 vCPUs (AMD EPYC, Intel Xeon).", "rev-vdW-DF2 relaxation of a slab in our DFT code (64 atoms): 21 s on 16 vCPUs (AMD EPYC).", "rev-vdW-DF2 single point on a slab in our DFT code, with a search for lower electronic states, 3 runs (64 to 80 atoms): 12 to 177 s each on 16 vCPUs (AMD EPYC).", "r²SCAN+rVV10 single point on a slab in our DFT code, with a search for lower electronic states, 2 runs (64 to 80 atoms): 72 to 292 s each on 16 vCPUs (AMD EPYC, Intel Xeon).", "optB88-vdW single point on a slab in our DFT code, with a search for lower electronic states, 2 runs (64 to 80 atoms): 21 to 55 s each on 16 vCPUs (AMD EPYC, Intel Xeon).", "RPBE single point on a slab in our DFT code, with a search for lower electronic states, 2 runs (64 to 80 atoms): 18 to 33 s each on 16 vCPUs (AMD EPYC).", "searches for saddles and their ends with a learned potential, and not DFT (80 atoms): 34 s on one shared H100.", "rev-vdW-DF2 force constants of an adsorbate by finite differences in our DFT code, 3 runs (80 atoms): 339 to 1,277 s each on 16 vCPUs (AMD EPYC, Intel Xeon)."]}